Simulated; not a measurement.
{"formula": "Y6GaSi2", "space_group": "Immm", "property": "orbital make-up of the electronic states", "method": {"name": "r²SCAN, with Löwdin's projections of the states", "program": "our DFT code", "known_error": "In our tests on 61 crystals, our DFT code and VASP agreed within 0.05 eV on a centre and 1 point on a share nine times in ten, but another choice of orbitals often changes a share by 10 to 60% of itself, and typically moves a centre by 0.1 eV, or by 0.3 for an early metal's d and 0.7 for a metal's p."}, "notes": ["Our DFT code projects the states on free atoms' orbitals, made orthogonal by Löwdin's method, and our own script averages over energy, so counts and shares are approximate.", "A shell's centre is the mean energy of the middle 80% of its filled states, over all its element's atoms, and its marks are the means around their 10% and 90% points. Its count includes its share of the bonds, so a formally empty shell has one too.", "Energies are from the Fermi level, and states are counted down to −17 eV. A shell may have gaps between its marks, so its centre is a mean and needn't be a level. Weight in a distant band can pull a mark far out, and the centre too.", "Densities of states are of both spins, and are converged to about 5%, except beside narrow peaks and in dips. Those at the Fermi level are averaged over about 0.1 eV, so beside a steep edge they take in its tail.", "The rest of the states lies in shells that aren't named, such as most elements' outer s, or in no orbital, as between the atoms. Most metals' empty p shells aren't projected on, so their neighbours' counts and shares take in part of that weight.", "The d shell of Y is wide enough to take in part of the neighbours' states, so its weight in the filled states and at the Fermi level can be too high."], "values": {"filled_shells": {"Y 4d": {"electrons_per_atom": 2.0, "centre_eV": -1.57, "lower_mark_eV": -4.9, "upper_mark_eV": -0.3}, "Ga 4s": {"electrons_per_atom": 1.2, "centre_eV": -6.16, "lower_mark_eV": -6.9, "upper_mark_eV": -4.5}, "Ga 4p": {"electrons_per_atom": 2.6, "centre_eV": -1.66, "lower_mark_eV": -3.3, "upper_mark_eV": -0.8}, "Si 3p": {"electrons_per_atom": 3.1, "centre_eV": -2.61, "lower_mark_eV": -4.8, "upper_mark_eV": -1.2}}, "states_at_the_fermi_level_per_eV_per_atom": 0.64, "mean_states_per_eV_per_atom_in_ranges_from_the_fermi_level": {"−1.5 to 0 eV": 0.76, "−0.3 to 0 eV": 0.67, "0 to 0.3 eV": 0.63, "0 to 1.5 eV": 0.93}, "shares_at_the_fermi_level_percent": {"Y 4d": 83, "Si 3p": 5, "Ga 4p": 3, "the rest": 9}, "states_at_the_fermi_level_per_eV_per_atom_of_its_element": {"Y 4d": 0.8, "Ga 4s": 0.019, "Ga 4p": 0.15, "Si 3p": 0.14}}, "structure": {"cell": {"a": 9.495, "b": 9.639, "c": 10.147}, "sites": [["Y", "8l", 0, 0.1967, 0.2434], ["Y", "8m", 0.2956, 0, 0.3234], ["Y", "8n", 0.2683, 0.1781, 0], ["Ga", "2a", 0, 0, 0], ["Ga", "2c", 0.5, 0.5, 0], ["Si", "4g", 0, 0.3669, 0], ["Si", "4j", 0.5, 0, 0.1166]], "relaxed_in": "r²SCAN", "starting_structure": "a calculated one from the Alexandria database"}, "ground_state": {"method": "r²SCAN", "program": "our DFT code", "energy_above_hull_meV_per_atom": 31, "magnetic_order": "none"}, "notes_on_the_results": {"notes": ["Within 1.5 eV of the Fermi level the density of states, per eV and atom and averaged over about 0.1 eV, is highest (1.17) at +0.50 eV. Within 1.5 eV of the Fermi level it is lowest (0.36) at −0.65 eV."]}, "run_times": {"this_property": ["Our DFT code, r²SCAN single point with density of states (18 atoms, 6×6×6 k-mesh, 10×10×10 k-mesh for the density of states, spin-polarised): 3.3 min on 16 vCPUs (AMD EPYC)."]}}